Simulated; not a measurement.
{"material": "amorphous SiO₂/largely crystalline HfO₂ with an oxide layer of 50% Lu and 50% Mg", "family": "dipole layers between amorphous silica and largely crystalline hafnia", "design": {"dopant": "Mg", "codopant": "Lu", "share": 50}, "added_cations_1e14_per_cm2": {"Lu": 3.63, "Mg": 3.63}, "method": "Learned potentials made this structure. NEP89 quenched the two films, and PET-MAD relaxed them, and then, with every mass set to 25 u, melted the middle of the stack at 5000 K, held it at 3200 K for 4.5 ps, cooled it to 1400 K in 9 ps and then to 100 K, and relaxed it. r²SCAN at 500 eV (PAW, Γ point, dipole correction) then relaxed it for up to 12 steps, towards 0.12 eV/Å. Atoms tagged 0 stayed where the potentials put them, and those tagged 2 moved as one body. The undoped stacks' and crystalline oxides' values were calculated beforehand in the DFT code, with the same PAW files. A threshold shift is the vacuum step of a blank, which is the same stack with a layer of HfO₂, less this stack's.", "check_against_measurements": "This method missed its check: for six elements, differences between mean shifts were 0.32 V off, where 0.25 was allowed and predicting no change gives 0.44. That supports a large change's direction, and not its size. The other quantities are unchecked. No measured shift was compared for Lu.", "limits": "There is no silicon channel, gate metal or fixed charge, and the layer was put at the interface by hand. The potentials have no explicit long-range electrostatics. PET-MAD's energies favour large dipoles more than r²SCAN's do, so it probably exaggerates differences between layers. The slab's free faces can set its gap. The melt's height is fixed by an assumed volume for each oxide, which the added thickness mostly repeats.", "note": "This is one small glass. Its step scatters from glass to glass by 0.6 to 1.2 V, depending on the layer, so only the mean of many is a prediction. A state's shares are as the DFT code divides it among the atoms, and another division would give other shares.", "zero_of_the_shifts": "The blank only adds HfO₂ to HfO₂, which should shift nothing, yet its vacuum step lies 0.26 ± 0.05 V from that of the stack with no layer, for an unknown cause. So the zero of these shifts is unsure by about that much, and those from the blank were mostly more negative than the measured ones.", "threshold_shift_of_all_cells_V": {"mean": -0.289, "standard_error": 0.077, "cells": 128, "mean_from_the_stack_with_no_layer": -0.025}, "r2SCAN": {"vacuum_step_hafnia_less_silica_eV": 0.139, "slab_gap_eV": 4.535, "highest_filled_state_shares": {"Si": 0.01, "O": 0.92, "Hf": 0.04, "Lu": 0.03, "Mg": 0.0}, "lowest_empty_state_shares": {"Si": 0.01, "O": 0.47, "Hf": 0.5, "Lu": 0.01, "Mg": 0.01}, "threshold_shift_V": -0.535, "largest_force_left_eV_per_angstrom": 0.092, "dopants": {"Lu": {"effective_coordination_number": 5.49, "oxygen_bond_angstrom": 2.212, "share_of_its_oxygens_on_Si": 0.57, "share_of_its_oxygens_on_Hf": 0.57}, "Mg": {"effective_coordination_number": 4.43, "oxygen_bond_angstrom": 2.045, "share_of_its_oxygens_on_Si": 0.62, "share_of_its_oxygens_on_Hf": 0.69}}, "Si_O_Si_bridges": 42, "oxygens_on_one_Si": 15, "O_O_bonds": 0}, "structure_from_the_learned_potentials": {"cell_angstrom": [10.5, 10.5, 29.0], "elements": "Si O O Si Si Si Si O O Si Si O Si O O O O O O Si O O Si O O O O Si O Si O Si O O O O O O Si O O O Si O Si O Si Si O Si O Si Si O O Si O O O O O O O Si O Si O O O O O O O O O O Hf O O O O O O Hf Hf O Hf Hf Hf Hf O Hf O O Hf Hf Hf O O O O O O Hf Hf O O O O O O O Hf O O Hf O O O O O Hf O Hf O O O O O O O Hf O Hf O Hf Hf O O O Hf O Hf Hf O O O Lu O Mg Mg Mg Lu O O Lu O O Lu O O Mg", "tags": "111001111100101010001101100110101000101010111000011100101001101101110101111211211211111112111211211121221121112122111221211122121221121121112211111111111111111111", "positions_angstrom": [[3.47, 0.609, 13.583], [4.533, 5.308, 10.051], [3.732, 7.183, 12.097], [3.596, 3.694, 6.416], [5.059, 10.08, 8.236], [0.346, 4.355, 12.827], [3.566, 5.846, 11.264], [8.143, 3.819, 10.468], [1.897, 0.483, 13.179], [9.699, 9.558, 11.016], [6.963, 6.134, 8.004], [6.933, 4.547, 8.294], [7.179, 0.922, 15.809], [4.485, 0.013, 5.026], [9.015, 8.105, 14.104], [4.47, 0.942, 7.54], [4.148, 1.992, 12.866], [0.477, 1.61, 7.683], [4.698, 9.013, 7.089], [1.615, 8.083, 6.875], [1.83, 3.322, 13.0], [10.325, 5.83, 9.158], [4.222, 6.594, 6.369], [0.33, 4.037, 11.212], [7.057, 6.089, 11.648], [10.227, 4.294, 7.026], [6.672, 10.283, 8.403], [5.358, 9.984, 11.204], [3.93, 4.712, 12.477], [5.058, 1.201, 6.023], [10.046, 3.404, 13.939], [3.952, 9.093, 5.625], [9.974, 10.299, 9.553], [4.401, 7.62, 5.089], [2.312, 8.982, 5.666], [0.42, 6.954, 6.803], [8.659, 8.224, 10.93], [8.428, 6.353, 7.301], [4.392, 3.738, 9.54], [5.656, 6.439, 7.112], [0.477, 8.71, 11.641], [4.059, 3.789, 7.964], [3.283, 3.189, 12.249], [3.326, 3.08, 10.61], [7.242, 3.285, 9.217], [4.502, 2.638, 5.572], [7.608, 0.792, 7.504], [0.862, 3.185, 7.5], [8.03, 2.126, 8.375], [7.189, 7.529, 10.808], [9.185, 3.648, 16.612], [0.888, 4.886, 9.972], [9.959, 5.845, 7.542], [2.048, 3.235, 6.4], [9.127, 0.095, 12.139], [10.395, 0.1, 7.937], [6.914, 7.114, 9.276], [1.39, 3.783, 8.927], [3.802, 5.15, 5.768], [4.541, 9.854, 9.747], [4.155, 10.069, 12.336], [8.996, 0.065, 7.075], [0.09, 0.278, 15.194], [7.964, 4.73, 11.827], [0.916, 9.347, 7.676], [4.531, 2.31, 15.732], [5.762, 2.881, 9.745], [6.08, 8.518, 11.385], [6.688, 1.162, 6.188], [2.063, 5.811, 10.613], [2.917, 7.122, 7.284], [9.317, 5.352, 12.48], [3.675, 7.599, 20.442], [1.639, 3.367, 19.205], [9.032, 10.164, 19.384], [6.777, 0.254, 23.974], [8.136, 3.661, 14.855], [6.878, 2.775, 16.252], [8.707, 6.031, 22.334], [6.649, 2.004, 19.309], [8.089, 0.953, 17.243], [9.971, 3.99, 21.592], [10.486, 9.37, 17.245], [10.008, 0.684, 17.87], [1.532, 9.472, 15.822], [6.754, 5.013, 18.453], [7.612, 3.254, 18.093], [5.548, 6.513, 19.201], [0.237, 2.38, 20.69], [5.305, 5.831, 22.843], [9.2, 7.506, 20.15], [5.581, 2.338, 21.067], [4.591, 7.725, 17.863], [3.617, 9.422, 22.802], [6.977, 10.269, 19.221], [10.366, 5.952, 21.049], [7.644, 7.609, 21.628], [3.905, 2.319, 19.921], [7.314, 9.768, 15.474], [5.829, 7.6, 15.012], [6.689, 4.832, 23.818], [1.037, 8.279, 19.502], [0.409, 7.532, 22.098], [5.537, 9.873, 22.783], [2.936, 8.548, 18.775], [6.621, 8.339, 19.917], [7.451, 2.697, 21.884], [6.232, 6.078, 21.083], [5.702, 10.212, 17.84], [4.037, 2.548, 17.266], [2.029, 2.494, 21.718], [3.36, 10.338, 19.768], [2.781, 0.566, 21.546], [6.103, 7.901, 22.954], [7.999, 1.477, 14.444], [10.143, 7.443, 18.063], [0.968, 0.783, 19.492], [6.422, 0.286, 21.166], [4.663, 4.118, 21.82], [1.034, 1.9, 17.106], [3.55, 6.562, 23.346], [3.028, 4.203, 20.53], [10.401, 6.038, 16.552], [2.743, 1.431, 18.432], [8.586, 9.288, 22.245], [9.93, 0.822, 21.689], [10.488, 5.56, 19.034], [8.942, 2.418, 23.923], [2.866, 10.157, 17.284], [1.878, 5.657, 21.311], [4.497, 1.308, 22.37], [0.349, 4.11, 17.652], [1.358, 8.066, 14.394], [8.219, 0.947, 22.804], [3.451, 9.695, 14.638], [10.25, 9.286, 20.939], [8.343, 4.074, 23.019], [9.512, 2.72, 18.953], [3.197, 1.621, 15.03], [1.833, 7.709, 17.021], [2.5, 7.69, 22.101], [1.496, 9.621, 21.85], [7.756, 7.505, 15.465], [1.613, 6.254, 15.446], [3.577, 6.102, 15.562], [8.285, 7.621, 17.351], [4.767, 3.804, 15.19], [5.012, 9.224, 16.143], [6.369, 0.66, 11.383], [7.687, 1.53, 12.368], [3.738, 4.59, 16.965], [10.116, 7.209, 12.817], [5.124, 5.724, 14.238], [0.974, 5.719, 13.503], [5.51, 0.99, 15.476], [1.104, 2.09, 14.785], [1.817, 4.308, 16.294], [7.361, 5.491, 14.943], [2.375, 8.779, 12.63], [3.964, 5.149, 18.981], [7.386, 3.599, 12.853], [9.037, 10.089, 14.119]]}, "structure_after_r2SCAN": {"cell_angstrom": [10.5, 10.5, 29.0], "elements": "Si O O Si Si Si Si O O Si Si O Si O O O O O O Si O O Si O O O O Si O Si O Si O O O O O O Si O O O Si O Si O Si Si O Si O Si Si O O Si O O O O O O O Si O Si O O O O O O O O O O Hf O O O O O O Hf Hf O Hf Hf Hf Hf O Hf O O Hf Hf Hf O O O O O O Hf Hf O O O O O O O Hf O O Hf O O O O O Hf O Hf O O O O O O O Hf O Hf O Hf Hf O O O Hf O Hf Hf O O O Lu O Mg Mg Mg Lu O O Lu O O Lu O O Mg", "tags": "111001111100101010001101100110101000101010111000011100101001101101110101111211211211111112111211211121221121112122111221211122121221121121112211111111111111111111", "positions_angstrom": [[3.493, 0.568, 13.497], [4.534, 5.291, 10.015], [3.784, 7.138, 12.046], [3.596, 3.694, 6.416], [5.059, 10.08, 8.236], [0.338, 4.283, 12.758], [3.559, 5.811, 11.218], [8.18, 3.849, 10.417], [1.918, 0.433, 13.07], [9.715, 9.517, 10.962], [6.963, 6.134, 8.004], [6.933, 4.547, 8.294], [7.184, 0.833, 15.685], [4.485, 0.013, 5.026], [9.045, 8.048, 13.984], [4.47, 0.942, 7.54], [4.158, 1.947, 12.755], [0.477, 1.61, 7.683], [4.698, 9.013, 7.089], [1.615, 8.083, 6.875], [1.816, 3.239, 12.899], [10.317, 5.839, 9.152], [4.222, 6.594, 6.369], [0.307, 3.988, 11.149], [7.072, 6.088, 11.634], [10.227, 4.294, 7.026], [6.672, 10.283, 8.403], [5.404, 9.973, 11.16], [3.901, 4.657, 12.403], [5.058, 1.201, 6.023], [10.032, 3.317, 13.838], [3.952, 9.093, 5.625], [9.981, 10.307, 9.531], [4.401, 7.62, 5.089], [2.312, 8.982, 5.666], [0.42, 6.954, 6.803], [8.668, 8.215, 10.833], [8.428, 6.353, 7.301], [4.409, 3.72, 9.524], [5.656, 6.439, 7.112], [0.5, 8.66, 11.54], [4.059, 3.789, 7.964], [3.271, 3.132, 12.167], [3.315, 3.039, 10.534], [7.251, 3.289, 9.209], [4.502, 2.638, 5.572], [7.608, 0.792, 7.504], [0.862, 3.185, 7.5], [8.03, 2.126, 8.375], [7.206, 7.521, 10.786], [9.194, 3.592, 16.47], [0.872, 4.884, 9.954], [9.959, 5.845, 7.542], [2.048, 3.235, 6.4], [9.159, 0.054, 12.083], [10.395, 0.1, 7.937], [6.884, 7.114, 9.265], [1.39, 3.783, 8.927], [3.802, 5.15, 5.768], [4.539, 9.815, 9.733], [4.209, 10.047, 12.282], [8.996, 0.065, 7.075], [0.096, 0.192, 15.118], [7.982, 4.728, 11.789], [0.916, 9.347, 7.676], [4.6, 2.243, 15.572], [5.78, 2.875, 9.743], [6.112, 8.514, 11.377], [6.688, 1.162, 6.188], [2.049, 5.806, 10.594], [2.917, 7.122, 7.284], [9.341, 5.328, 12.445], [3.74, 7.478, 20.238], [1.704, 3.263, 19.023], [9.098, 10.048, 19.195], [6.848, 0.135, 23.778], [8.12, 3.578, 14.766], [6.861, 2.648, 16.15], [8.777, 5.911, 22.138], [6.716, 1.888, 19.146], [8.164, 0.862, 17.075], [10.042, 3.871, 21.396], [10.516, 9.216, 17.077], [10.074, 0.56, 17.673], [1.56, 9.351, 15.669], [6.811, 4.901, 18.294], [7.669, 3.147, 17.96], [5.613, 6.43, 19.019], [0.308, 2.262, 20.504], [5.375, 5.711, 22.647], [9.258, 7.382, 19.959], [5.64, 2.227, 20.887], [4.663, 7.657, 17.677], [3.688, 9.302, 22.606], [7.052, 10.161, 19.03], [10.438, 5.827, 20.869], [7.714, 7.489, 21.431], [3.96, 2.183, 19.744], [7.341, 9.688, 15.332], [5.858, 7.551, 14.835], [6.76, 4.712, 23.621], [1.09, 8.17, 19.304], [0.48, 7.412, 21.901], [5.608, 9.754, 22.587], [2.989, 8.443, 18.587], [6.68, 8.238, 19.722], [7.521, 2.578, 21.688], [6.289, 5.972, 20.882], [5.798, 10.185, 17.617], [4.098, 2.475, 17.102], [2.099, 2.374, 21.522], [3.424, 10.212, 19.578], [2.852, 0.446, 21.35], [6.173, 7.782, 22.758], [8.015, 1.411, 14.329], [10.132, 7.33, 17.917], [1.037, 0.673, 19.295], [6.493, 0.167, 20.97], [4.733, 3.998, 21.624], [1.076, 1.834, 16.937], [3.621, 6.443, 23.149], [3.092, 4.087, 20.342], [10.46, 5.965, 16.395], [2.8, 1.336, 18.246], [8.656, 9.168, 22.049], [10.0, 0.703, 21.493], [10.556, 5.446, 18.858], [9.012, 2.298, 23.727], [2.894, 10.069, 17.111], [1.948, 5.537, 21.115], [4.568, 1.189, 22.174], [0.396, 4.003, 17.486], [1.352, 7.973, 14.205], [8.29, 0.827, 22.608], [3.439, 9.617, 14.508], [10.322, 9.178, 20.758], [8.414, 3.954, 22.822], [9.579, 2.606, 18.777], [3.226, 1.565, 14.914], [1.941, 7.63, 16.816], [2.571, 7.57, 21.905], [1.566, 9.501, 21.654], [7.774, 7.435, 15.315], [1.69, 6.159, 15.314], [3.649, 6.011, 15.406], [8.274, 7.531, 17.212], [4.847, 3.723, 15.004], [5.03, 9.144, 15.979], [6.414, 0.653, 11.284], [7.732, 1.49, 12.296], [3.81, 4.506, 16.797], [10.254, 7.164, 12.811], [5.193, 5.667, 14.073], [1.028, 5.616, 13.408], [5.53, 0.9, 15.253], [1.112, 1.995, 14.659], [1.872, 4.222, 16.131], [7.382, 5.429, 14.83], [2.417, 8.754, 12.498], [4.03, 5.051, 18.805], [7.378, 3.572, 12.765], [9.044, 10.025, 14.033]]}, "run_times": ["melt and quench of 2 cells with the learned potential PET-MAD, 64 runs (162 atoms): 2,270 to 4,951 s each on 4 vCPUs (AMD EPYC, Intel Xeon).", "r²SCAN relaxation, 128 runs (162 atoms): 87 to 965 s each on 16 vCPUs (AMD EPYC, Intel Xeon).", "HSE06 single point, 4 runs (162 atoms): 624 to 1,263 s each on 16 vCPUs (AMD EPYC, Intel Xeon)."]}